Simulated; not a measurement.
{"material": "amorphous SiO₂/largely crystalline HfO₂ with an oxide layer of 50% Lu and 50% Nb", "family": "dipole layers between amorphous silica and largely crystalline hafnia", "design": {"dopant": "Nb", "codopant": "Lu", "share": 50}, "added_cations_1e14_per_cm2": {"Lu": 3.63, "Nb": 3.63}, "method": "Learned potentials made this structure. NEP89 quenched the two films, and PET-MAD relaxed them, and then, with every mass set to 25 u, melted the middle of the stack at 5000 K, held it at 3200 K for 4.5 ps, cooled it to 1400 K in 9 ps and then to 100 K, and relaxed it. r²SCAN at 500 eV (PAW, Γ point, dipole correction) then relaxed it for up to 12 steps, towards 0.12 eV/Å. Atoms tagged 0 stayed where the potentials put them, and those tagged 2 moved as one body. The undoped stacks' and crystalline oxides' values were calculated beforehand in the DFT code, with the same PAW files. A threshold shift is the vacuum step of a blank, which is the same stack with a layer of HfO₂, less this stack's.", "check_against_measurements": "This method missed its check: for six elements, differences between mean shifts were 0.32 V off, where 0.25 was allowed and predicting no change gives 0.44. That supports a large change's direction, and not its size. The other quantities are unchecked. No measured shift was compared for Lu. No measured shift was compared for Nb.", "limits": "There is no silicon channel, gate metal or fixed charge, and the layer was put at the interface by hand. The potentials have no explicit long-range electrostatics. PET-MAD's energies favour large dipoles more than r²SCAN's do, so it probably exaggerates differences between layers. The slab's free faces can set its gap. The melt's height is fixed by an assumed volume for each oxide, which the added thickness mostly repeats.", "note": "This is one small glass. Its step scatters from glass to glass by 0.6 to 1.2 V, depending on the layer, so only the mean of many is a prediction. A state's shares are as the DFT code divides it among the atoms, and another division would give other shares.", "zero_of_the_shifts": "The blank only adds HfO₂ to HfO₂, which should shift nothing, yet its vacuum step lies 0.26 ± 0.05 V from that of the stack with no layer, for an unknown cause. So the zero of these shifts is unsure by about that much, and those from the blank were mostly more negative than the measured ones.", "threshold_shift_of_all_cells_V": {"mean": 0.104, "standard_error": 0.074, "cells": 128, "mean_from_the_stack_with_no_layer": 0.369}, "r2SCAN": {"vacuum_step_hafnia_less_silica_eV": -1.297, "slab_gap_eV": 3.343, "highest_filled_state_shares": {"O": 0.95, "Si": 0.0, "Hf": 0.04, "Lu": 0.0, "Nb": 0.0}, "lowest_empty_state_shares": {"O": 0.31, "Si": 0.0, "Hf": 0.06, "Lu": 0.0, "Nb": 0.62}, "threshold_shift_V": -0.125, "largest_force_left_eV_per_angstrom": 0.133, "dopants": {"Lu": {"effective_coordination_number": 4.69, "oxygen_bond_angstrom": 2.194, "share_of_its_oxygens_on_Si": 0.63, "share_of_its_oxygens_on_Hf": 0.32}, "Nb": {"effective_coordination_number": 4.76, "oxygen_bond_angstrom": 1.929, "share_of_its_oxygens_on_Si": 0.14, "share_of_its_oxygens_on_Hf": 0.71}}, "Si_O_Si_bridges": 42, "oxygens_on_one_Si": 12, "O_O_bonds": 0}, "structure_from_the_learned_potentials": {"cell_angstrom": [10.5, 10.5, 29.0], "elements": "O O Si O O O O O O Si Si O Si Si Si O O O Si O O O Si O O O Si Si O O Si O O O Si O Si O O Si O O O O O Si O Si O Si Si O O Si Si Si O O O O O Si O O O O Si Si O O O O Hf Hf O Hf O O Hf O Hf O O Hf Hf O Hf O Hf O O O O O O Hf O O O O O Hf O Hf O O Hf Hf O O Hf O O O O O O O O O Hf O O O O Hf O O Hf Hf Hf O O Hf O Hf Hf O O O O O Hf O Lu O O Lu O O O Lu O Nb Nb O Nb O O Nb O O O Lu O O O O", "tags": "100001000111110101000100000111101001000111011101100111001001000100101010111212121111222121222211111122111121212122212122121122121111222222221122111111111111111111111111", "positions_angstrom": [[5.084, 4.116, 9.974], [2.27, 1.735, 8.243], [4.449, 5.534, 6.045], [8.019, 7.15, 5.052], [8.524, 3.012, 6.277], [8.702, 4.061, 11.002], [5.318, 6.712, 5.304], [0.569, 9.319, 8.493], [6.514, 10.289, 7.543], [2.751, 0.734, 9.435], [3.86, 8.944, 13.425], [5.824, 8.798, 9.63], [8.256, 0.01, 12.554], [0.343, 0.9, 11.333], [6.81, 8.898, 8.36], [6.991, 10.253, 11.558], [5.598, 1.404, 5.68], [8.342, 9.012, 8.997], [6.651, 0.181, 5.945], [6.735, 7.722, 7.25], [9.37, 0.597, 7.696], [0.844, 1.542, 12.664], [8.494, 4.187, 7.39], [1.124, 5.967, 8.168], [9.398, 8.479, 6.743], [2.342, 7.92, 7.021], [1.857, 1.486, 6.655], [9.868, 3.476, 10.011], [4.57, 9.159, 11.969], [2.62, 5.97, 10.467], [6.668, 2.437, 13.001], [7.057, 4.287, 8.09], [1.97, 5.352, 12.986], [2.818, 5.676, 5.951], [5.484, 4.293, 8.435], [8.033, 1.558, 12.979], [4.62, 2.615, 6.178], [8.17, 0.663, 5.508], [8.886, 5.684, 6.973], [8.666, 4.474, 12.594], [0.774, 9.73, 15.586], [7.156, 3.994, 13.199], [1.88, 10.378, 6.423], [6.888, 7.744, 11.794], [5.764, 2.355, 11.694], [1.105, 5.881, 9.825], [4.791, 5.529, 7.64], [3.148, 5.294, 11.857], [3.899, 9.376, 16.397], [1.972, 9.331, 7.656], [1.638, 6.504, 6.702], [3.312, 3.611, 11.752], [9.665, 10.225, 11.672], [4.491, 2.881, 10.875], [9.27, 1.555, 6.373], [6.573, 7.714, 5.63], [0.071, 6.904, 10.511], [0.367, 1.914, 6.096], [4.869, 4.063, 5.445], [5.716, 1.975, 14.213], [4.868, 2.918, 7.779], [9.285, 6.987, 6.091], [3.149, 9.836, 8.648], [3.935, 1.538, 10.177], [9.59, 3.572, 8.418], [6.321, 9.27, 5.158], [6.022, 8.987, 11.235], [9.541, 9.507, 7.999], [1.608, 0.318, 10.5], [3.066, 2.214, 5.858], [0.706, 4.342, 10.251], [0.346, 6.641, 5.7], [5.019, 4.328, 19.762], [8.705, 4.432, 19.866], [2.1, 3.145, 17.989], [3.301, 0.747, 22.41], [6.648, 5.787, 19.997], [8.551, 9.838, 21.932], [5.179, 9.452, 19.872], [6.8, 7.433, 23.945], [1.538, 9.723, 19.721], [8.718, 5.7, 18.269], [10.389, 5.79, 20.227], [6.794, 1.608, 18.6], [10.3, 5.994, 22.422], [3.297, 4.62, 23.895], [8.554, 3.33, 23.518], [0.208, 7.038, 16.387], [5.052, 8.581, 23.516], [10.239, 3.25, 19.696], [1.552, 7.11, 22.129], [5.049, 1.865, 22.125], [5.051, 7.112, 22.127], [3.299, 9.87, 23.878], [7.012, 8.501, 19.68], [8.682, 9.83, 19.763], [1.478, 4.756, 15.387], [5.04, 2.913, 18.224], [5.021, 7.874, 18.25], [3.139, 6.704, 16.2], [10.299, 7.432, 23.944], [3.301, 5.993, 22.422], [3.353, 8.511, 20.118], [3.4, 1.662, 18.638], [3.283, 5.72, 20.367], [1.711, 1.877, 15.275], [6.8, 5.997, 22.419], [3.18, 6.976, 18.837], [10.305, 2.18, 23.938], [6.84, 0.447, 20.36], [8.551, 8.584, 23.516], [3.92, 1.481, 16.495], [8.556, 4.589, 21.939], [1.555, 1.864, 22.12], [1.546, 9.836, 21.931], [10.398, 0.375, 20.288], [6.803, 9.876, 23.888], [1.565, 5.611, 18.276], [5.056, 9.837, 21.932], [10.306, 4.622, 23.896], [1.459, 6.648, 14.554], [3.301, 2.177, 23.945], [7.038, 3.246, 19.756], [5.108, 8.124, 14.278], [5.046, 4.586, 21.939], [5.05, 3.329, 23.52], [6.478, 7.017, 16.311], [6.801, 4.623, 23.89], [2.804, 4.564, 16.792], [7.098, 7.029, 18.285], [1.486, 4.184, 19.815], [3.33, 10.311, 14.115], [8.549, 7.113, 22.127], [10.303, 0.745, 22.412], [6.801, 2.183, 23.941], [1.551, 8.58, 23.516], [6.801, 0.747, 22.413], [3.303, 7.43, 23.948], [10.3, 9.874, 23.887], [8.552, 1.864, 22.125], [3.324, 3.165, 20.144], [3.189, 0.492, 20.29], [1.554, 3.329, 23.518], [1.551, 4.585, 21.936], [6.264, 6.392, 13.267], [4.321, 5.357, 18.137], [9.88, 3.968, 13.442], [1.288, 3.283, 13.666], [8.362, 0.476, 18.223], [8.367, 6.048, 12.759], [10.352, 7.516, 13.823], [9.348, 7.76, 11.957], [5.141, 0.35, 18.491], [4.68, 7.796, 16.184], [2.287, 0.248, 15.767], [4.566, 5.839, 12.343], [5.306, 2.561, 15.954], [8.395, 9.423, 13.733], [4.47, 4.191, 15.632], [10.376, 7.041, 18.286], [6.989, 2.339, 16.678], [2.666, 7.886, 13.559], [10.175, 8.414, 19.684], [9.504, 8.654, 15.476], [10.06, 1.92, 10.346], [8.752, 8.138, 17.613], [2.023, 0.27, 17.945], [1.582, 8.121, 18.341]]}, "structure_after_r2SCAN": {"cell_angstrom": [10.5, 10.5, 29.0], "elements": "O O Si O O O O O O Si Si O Si Si Si O O O Si O O O Si O O O Si Si O O Si O O O Si O Si O O Si O O O O O Si O Si O Si Si O O Si Si Si O O O O O Si O O O O Si Si O O O O Hf Hf O Hf O O Hf O Hf O O Hf Hf O Hf O Hf O O O O O O Hf O O O O O Hf O Hf O O Hf Hf O O Hf O O O O O O O O O Hf O O O O Hf O O Hf Hf Hf O O Hf O Hf Hf O O O O O Hf O Lu O O Lu O O O Lu O Nb Nb O Nb O O Nb O O O Lu O O O O", "tags": "100001000111110101000100000111101001000111011101100111001001000100101010111212121111222121222211111122111121212122212122121122121111222222221122111111111111111111111111", "positions_angstrom": [[5.106, 4.137, 9.974], [2.27, 1.735, 8.243], [4.449, 5.534, 6.045], [8.019, 7.15, 5.052], [8.524, 3.012, 6.277], [9.017, 4.042, 11.094], [5.318, 6.712, 5.304], [0.569, 9.319, 8.493], [6.514, 10.289, 7.543], [2.824, 0.746, 9.418], [4.285, 8.902, 13.473], [5.877, 8.755, 9.648], [8.5, -0.017, 12.529], [0.49, 0.911, 11.321], [6.81, 8.898, 8.36], [7.217, 10.119, 11.591], [5.598, 1.404, 5.68], [8.346, 9.013, 8.987], [6.651, 0.181, 5.945], [6.735, 7.722, 7.25], [9.37, 0.597, 7.696], [0.95, 1.63, 12.638], [8.494, 4.187, 7.39], [1.124, 5.967, 8.168], [9.398, 8.479, 6.743], [2.342, 7.92, 7.021], [1.857, 1.486, 6.655], [10.036, 3.431, 9.972], [4.794, 9.074, 11.948], [2.792, 5.916, 10.341], [6.939, 2.401, 12.823], [7.057, 4.287, 8.09], [2.025, 5.415, 12.79], [2.818, 5.676, 5.951], [5.484, 4.293, 8.435], [8.324, 1.582, 12.706], [4.62, 2.615, 6.178], [8.17, 0.663, 5.508], [8.886, 5.684, 6.973], [8.99, 4.451, 12.682], [1.368, 9.918, 15.678], [7.433, 3.939, 13.14], [1.88, 10.378, 6.423], [7.098, 7.592, 11.712], [5.952, 2.37, 11.576], [1.239, 5.822, 9.798], [4.791, 5.529, 7.64], [3.281, 5.283, 11.761], [4.976, 9.764, 16.287], [1.972, 9.331, 7.656], [1.638, 6.504, 6.702], [3.443, 3.575, 11.793], [9.883, 10.18, 11.631], [4.6, 2.859, 10.858], [9.27, 1.555, 6.373], [6.573, 7.714, 5.63], [0.23, 6.81, 10.561], [0.367, 1.914, 6.096], [4.869, 4.063, 5.445], [6.103, 1.882, 14.083], [4.868, 2.918, 7.779], [9.285, 6.987, 6.091], [3.149, 9.836, 8.648], [4.036, 1.543, 10.13], [9.59, 3.572, 8.418], [6.321, 9.27, 5.158], [6.237, 8.87, 11.228], [9.541, 9.507, 7.999], [1.769, 0.31, 10.549], [3.066, 2.214, 5.858], [0.914, 4.248, 10.133], [0.346, 6.641, 5.7], [6.164, 4.548, 19.577], [9.805, 4.681, 19.68], [3.24, 3.521, 17.831], [4.428, 1.027, 22.222], [7.783, 6.033, 19.939], [9.678, 10.119, 21.744], [6.212, 9.779, 19.707], [7.927, 7.714, 23.757], [2.616, 9.97, 19.595], [9.76, 6.009, 18.153], [11.507, 6.101, 20.02], [7.888, 1.819, 18.294], [11.428, 6.275, 22.234], [4.424, 4.901, 23.707], [9.681, 3.61, 23.33], [0.97, 7.224, 16.315], [6.179, 8.862, 23.328], [11.385, 3.568, 19.53], [2.679, 7.391, 21.941], [6.176, 2.146, 21.937], [6.178, 7.393, 21.939], [4.426, 10.151, 23.69], [8.062, 8.785, 19.704], [9.785, 10.069, 19.556], [2.5, 4.943, 15.256], [6.117, 3.146, 17.949], [6.14, 8.18, 18.203], [4.382, 7.049, 16.41], [11.426, 7.713, 23.756], [4.428, 6.274, 22.234], [4.409, 8.778, 19.953], [4.465, 1.944, 18.426], [4.369, 5.972, 20.174], [2.244, 1.989, 15.214], [7.927, 6.277, 22.231], [4.3, 7.253, 18.646], [11.432, 2.46, 23.75], [7.944, 0.774, 20.13], [9.678, 8.865, 23.329], [4.65, 1.879, 16.281], [9.683, 4.869, 21.751], [2.682, 2.145, 21.932], [2.673, 10.117, 21.743], [11.48, 0.657, 20.1], [7.93, 10.157, 23.7], [2.668, 5.919, 18.109], [6.183, 10.118, 21.744], [11.433, 4.903, 23.708], [1.749, 6.688, 14.436], [4.428, 2.457, 23.757], [8.174, 3.516, 19.388], [5.635, 8.105, 14.159], [6.174, 4.867, 21.751], [6.177, 3.61, 23.332], [7.785, 7.846, 16.253], [7.928, 4.904, 23.702], [3.918, 4.938, 16.582], [8.162, 7.364, 18.307], [2.651, 4.477, 19.629], [3.808, 10.291, 14.124], [9.676, 7.394, 21.94], [11.43, 1.026, 22.224], [7.928, 2.463, 23.753], [2.678, 8.861, 23.328], [7.928, 1.028, 22.225], [4.43, 7.711, 23.76], [11.427, 10.155, 23.699], [9.679, 2.145, 21.937], [4.474, 3.401, 19.964], [4.353, 0.744, 20.092], [2.681, 3.61, 23.33], [2.678, 4.866, 21.749], [6.461, 6.184, 13.187], [5.563, 5.619, 18.033], [10.173, 4.011, 13.625], [1.637, 3.303, 13.629], [9.454, 0.693, 17.973], [8.641, 6.014, 12.855], [10.635, 7.635, 13.8], [9.53, 7.732, 11.977], [6.211, 0.619, 18.244], [5.831, 8.25, 16.124], [2.887, 0.42, 15.77], [4.686, 5.817, 12.283], [6.175, 2.772, 15.763], [8.692, 9.543, 13.805], [5.596, 4.543, 15.377], [11.484, 7.316, 18.309], [7.883, 2.322, 16.281], [3.098, 7.854, 13.713], [11.365, 8.674, 19.734], [9.974, 8.812, 15.522], [10.216, 1.867, 10.263], [9.849, 8.52, 17.855], [2.983, 0.563, 17.837], [2.638, 8.405, 18.162]]}, "run_times": ["melt and quench of 2 cells with the learned potential PET-MAD, 64 runs (168 atoms): 2,389 to 7,216 s each on 4 vCPUs (AMD EPYC, Intel Xeon).", "r²SCAN relaxation, 128 runs (168 atoms): 129 to 948 s each on 16 vCPUs (AMD EPYC, Intel Xeon).", "HSE06 single point, 4 runs (168 atoms): 418 to 875 s each on 16 vCPUs (AMD EPYC, Intel Xeon)."]}